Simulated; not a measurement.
{"formula": "CaHgSn", "space_group": "P6_3/mmc", "property": "relaxed structure and formation energy", "method": {"name": "r²SCAN", "program": "our DFT code", "known_error": "On alloys and other crystals with few anions or none in our tests, it missed measured formation enthalpies by 0.05 eV per atom and volumes by 1.5% on average. Its competing phases and elements may have used one too. Put on one zero, their energies agreed within 0.13 meV per atom in nine of ten, but about one magnetic run in fifty ended in another state."}, "notes": ["A learned potential took the relaxation's first steps, and DFT finished it. No distortion of lower symmetry was looked for, except any that an order of spins or orbitals brings, so the crystal may be unstable against one.", "The values with spin–orbit coupling rest on a further run, with no atom moved. All the others leave it out. In our tests on six compounds, our DFT code and VASP differed by 0.01 eV per atom on average in the coupling's effect on the formation energy.", "The hull is built from a list of measured and predicted phases of these elements, in the same method. Most of those were relaxed by a learned potential and then loosely by DFT, which in a few left the potential's cell as it was.", "The states at the Fermi level are averaged over about 0.1 eV.", "A real form can lie above another if it is made at high pressure or temperature. DFT can also misrank two forms, as r²SCAN puts rutile above anatase, and hcp Co above bcc.", "r²SCAN puts grey tin, the reference for Sn, about 0.1 eV per atom too far below white tin, the metal (against the real difference in Mehl et al., arXiv:2010.07168). So a metal's formation energy can be about 0.1 eV too high for each Sn atom, as our fit to measured intermetallics also finds, with a wide scatter. That changes its energy above the hull only where elemental Sn is a competing phase."], "structure": {"cell": {"a": 4.793, "c": 8.299}, "sites": [["Ca", "2a", 0, 0, 0], ["Hg", "2c", "1/3", "2/3", 0.25], ["Sn", "2d", "1/3", "2/3", 0.75]], "relaxed_in": "r²SCAN", "before_relaxation": {"source": "a calculated one from the Materials Project", "space_group": "P6_3/mmc", "cell": {"a": 4.928, "c": 7.894}, "sites": [["Ca", "2a", 0, 0, 0], ["Hg", "2c", "1/3", "2/3", 0.25], ["Sn", "2d", "1/3", "2/3", 0.75]]}}, "values": {"formation_energy_eV_per_atom": -0.526, "energy_above_hull_meV_per_atom": 75, "cohesive_energy_eV_per_atom": 2.46, "band_gap_eV": 0.0, "states_at_fermi_level_per_eV_per_atom": 0.17, "unenhanced_sommerfeld_coefficient_mJ_per_K2_per_mol_of_atoms": 0.4, "density_g_per_cm3": 7.23, "volume_Å3_per_atom": 27.52, "magnetic_order": "none", "formation_energy_with_spin_orbit_eV_per_atom": -0.563, "band_gap_with_spin_orbit_eV": 0.0, "states_at_fermi_level_with_spin_orbit_per_eV_per_atom": 0.17, "dimensions_of_bonding": 3, "is_polar": false, "nearest_neighbours_Å": {"Hg–Sn": 2.77, "Ca–Hg": 3.46}, "neighbours": {"Ca": "6 Hg at 3.46 Å and 6 Sn at 3.46 Å", "Hg": "3 Sn at 2.77 Å and 6 Ca at 3.46 Å", "Sn": "3 Hg at 2.77 Å and 6 Ca at 3.46 Å"}, "lowest_mixture_of_other_formulas": [{"formula": "Ca3Hg4Sn2", "space_group": "C2/m", "share_of_atoms": 0.75, "formation_energy_eV_per_atom": -0.561, "structure_is_from": "Alexandria"}, {"formula": "CaSn2", "space_group": "R-3m", "share_of_atoms": 0.25, "formation_energy_eV_per_atom": -0.548, "structure_is_by_analogy": true}], "energy_above_that_mixture_meV_per_atom": 32}, "notes_on_the_results": {"notes": ["The formation energy is relative to fcc Ca, solid Hg and grey Sn.", "The crystal lies 75 meV per atom above another structure of this formula, one from the Materials Project in space group P6_3mc. That structure has a formation energy of −0.601 eV per atom and 26.4 Å³ per atom, and is listed with 6 atoms in its primitive cell. On its own mesh of k-points, that structure's gap is zero in r²SCAN. The Materials Project or the COD lists a sample in that space group.", "The relaxed crystal is itself among the listed phases, one from the Materials Project, and the Materials Project or the COD lists a sample in its space group.", "No lower state came from starting with parallel spins.", "It has no gap, as the valence and conduction bands overlap, by at least 0.51 eV.", "With spin–orbit coupling it has no gap, as the valence and conduction bands overlap by at least 0.45 eV. Without it there is none, as they overlap by at least 0.51 eV. The two overlaps come from different k-points, so a change in them needn't all be the coupling's."]}, "run_times": {"relaxation_and_ground_state": ["Our DFT code, r²SCAN single point, 5 runs (6 atoms): from 8 s (320 k-points, light settings) to 11 s (600 k-points) on 4 vCPUs (AMD EPYC), summing to 49 s.", "Our DFT code, r²SCAN relaxation (6 atoms, 320 k-points, 4 steps): 14 s on 4 vCPUs (AMD EPYC).", "Our DFT code, r²SCAN relaxation (6 atoms, 600 k-points, 5 steps): 9 s on 16 vCPUs (AMD EPYC).", "Our DFT code, r²SCAN single point with band energies, 3 runs (6 atoms, 320 k-points): from 11 s (bands at 16 k-points) to 19 s (bands at 128 k-points) on 4 vCPUs (AMD EPYC), summing to 44 s.", "Our DFT code, r²SCAN single point with band energies (6 atoms, 320 k-points, bands at 356 k-points): 10 s on 16 vCPUs (AMD EPYC).", "Our DFT code, r²SCAN single point with density of states (6 atoms, 144 k-points, 1,152-point k-mesh for the density of states): 20 s on 4 vCPUs (AMD EPYC).", "Our DFT code, r²SCAN+SOC single point with density of states (6 atoms, 144 k-points, 1,152-point k-mesh for the density of states): 16 s on 16 vCPUs (AMD EPYC).", "Our DFT code, r²SCAN+SOC single point with band energies (6 atoms, 144 k-points, bands at 9 k-points): 19 s on 4 vCPUs (AMD EPYC).", "Together these used 19 vCPU-minutes."]}}